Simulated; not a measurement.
{"property": "migration barrier of a dopant or an impurity", "host": "Ir", "host_structure": "fcc", "guest": "Co", "defect": "Co on a site of Ir, paired with a vacancy of Ir", "definition": "The highest point of the lowest path that was found on which the guest can travel without end in at least one direction, counted from the defect's lowest form (a form is a relaxed local minimum). As for diffusion in equilibrium, the path needn't pass through that form, though a guest that starts there has to get out of it first. Only paths on which the vacancy stays within 3.9 Å of the guest's site count, so the path has any way that the vacancy needs round the guest as well as their exchange. It leaves out the energy to form the vacancy.", "method": "Plane-wave PAW DFT in our DFT code, on the host's r²SCAN lattice, with the supercell fixed and all atoms free. Forms were relaxed from many starts and joined by climbing-image elastic bands, in r²SCAN at 420 eV, in 108 sites with 2×2×2 k-points. In all it took 8 relaxations and 8 bands in r²SCAN. r²SCAN's barrier is from single points on the deciding structures, at 520 eV with 4×4×4 k-points. The moments were free, from one start in which none was reversed. There is no zero-point, thermal, spin–orbit or added dispersion term.", "known_errors": "r²SCAN missed 10 measured activation energies of solutes in Cu and Al by 0.23 eV on average (at worst 0.56 too low). No other host was checked. The search can miss a lower form or path. A second one, with other random starts and twice the effort, moved 3 of 97 barriers by over 0.1 eV. VASP, on the same structures, came within 0.02 eV of 18 r²SCAN barriers of closed-shell defects in hosts with a gap, on average, and 0.11 at worst.", "migration_barrier_eV": {"r2SCAN": 2.22}, "r2SCAN_barrier_is_for_travel": "in all three dimensions", "highest_hop_in_which_the_guest_moves": {"top_over_the_lowest_form_eV": {"r2SCAN": 1.12}, "top_over_its_own_lower_end_in_r2SCAN_as_relaxed_eV": 1.29}, "diffusion_by_thermal_vacancies": {"about": "The activation energy is the formation energy, less the binding (positive if they attract), plus the migration barrier, all in r²SCAN.", "r2SCAN_vacancy_formation_eV": 1.58, "r2SCAN_binding_of_the_lowest_pair_eV": -0.2, "r2SCAN_activation_energy_eV": 3.99}, "directions": {"about": "These are r²SCAN's as relaxed, and those by extent count from form A. Directions and planes are in the conventional cell, and stand for their equivalents, which together may span more dimensions than one path does. All but the lowest had a lighter search, and so are upper bounds.", "r2SCAN_barriers_by_extent_of_travel_eV": {"in all three dimensions": 2.39}}, "path": {"about": "Structures and energies here are r²SCAN's as relaxed, before the final single points, and energies count from form A. A letter stands for all of a form's copies by symmetry, and a hop may be taken either way. Up to five of the lowest forms are listed, with those on the path. Other atoms than those named may lie well off their sites.", "forms": {"A": {"r2SCAN_energy_eV": 0.0, "is": "Co on a site of Ir, with a site of Ir empty 2.7 Å from its own. Nearest to the guest are 11 Ir at 2.67 to 2.73 Å."}, "B": {"r2SCAN_energy_eV": 0.0, "is": "Co on a site of Ir, with a site of Ir empty 3.8 Å from its own. Nearest to the guest are 12 Ir at 2.68 to 2.72 Å."}}, "hops": [{"hop": 1, "between": ["A", "A"], "largest_moves": "Ir by 2.6 Å", "r2SCAN_energies_along_it_eV": [0.0, 0.56, 1.9, 2.39, 2.08, 1.23, 0.38, 0.0], "is_the_highest": true, "its_moments_or_occupations_change_on_the_way": true}, {"hop": 2, "between": ["A", "A"], "largest_moves": "Co by 2.6 Å", "r2SCAN_energies_along_it_eV": [0.0, 0.32, 1.03, 1.29, 1.03, 0.32, 0.0]}], "a_sequence_of_hops_that_repeats": [1, 2], "at_the_highest_saddle": "Nearest to the guest are 11 Ir at 2.37 to 2.84 Å."}, "r2SCAN_as_relaxed_by_sites_in_the_supercell_eV": {"108": 2.39}, "structures": {"about": "The cells are the host's r²SCAN ones. The atoms are those within 4.5 Å of the guest, in Å from it, as r²SCAN relaxed them. The saddle needn't lie beside the lowest form.", "space_group": "Fm-3m (225)", "conventional_cell_ang": [[3.844, 0.0, 0.0], [0.0, 3.844, 0.0], [0.0, 0.0, 3.844]], "supercell_ang": [[0.0, 0.0, 11.533], [11.533, 0.0, 0.0], [0.0, 11.533, 0.0]], "lowest_form": ["Co 0.00 0.00 0.00", "Ir 1.88 0.00 1.89", "Ir 0.00 1.88 1.89", "Ir 1.88 0.00 -1.89", "Ir 0.00 1.89 -1.89", "Ir 1.89 -1.91 0.00", "Ir -1.91 1.89 0.00", "Ir -0.03 -1.93 1.90", "Ir -1.94 -0.03 1.90", "Ir -0.03 -1.93 -1.91", "Ir -1.94 -0.03 -1.91", "Ir -1.93 -1.93 0.00", "Ir 3.78 0.00 0.00", "Ir 0.00 3.78 0.00", "Ir -0.03 -0.03 3.83", "Ir -0.03 -0.03 -3.83", "Ir -0.03 -3.86 0.00", "Ir -3.86 -0.03 0.00"], "highest_saddle": ["Co 0.00 0.00 0.00", "Ir 2.00 0.90 0.90", "Ir -1.74 0.05 -1.88", "Ir -1.74 -1.88 0.05", "Ir -1.72 1.98 0.05", "Ir -1.72 0.05 1.98", "Ir 0.18 -1.86 -1.86", "Ir 0.20 1.98 -1.85", "Ir 0.20 -1.85 1.98", "Ir 2.10 0.11 -1.75", "Ir 2.10 -1.75 0.11", "Ir 0.10 2.01 2.01", "Ir -3.64 0.05 0.05", "Ir 0.21 0.06 -3.77", "Ir 0.21 -3.77 0.06", "Ir 0.20 3.88 0.04", "Ir 0.20 0.04 3.88", "Ir 4.16 0.02 0.02"]}, "warnings_in_any_run_including_those_set_aside": {"cutoff_below_recommended": "The cutoff of 420 eV is below the recommended 500 eV.", "changed_orbitals": "An atom's p, d or f electrons moved to other orbitals or atoms between two SCF runs.", "neb_electronic_states": "The barrier may be based on energies from two different electronic states."}, "run_times": ["a stretch of the search, which is many r²SCAN relaxations and elastic bands, in our DFT code, 2 runs (107 atoms): 3,633 to 8,316 s each on 32 vCPUs (AMD EPYC).", "r²SCAN single point, at the higher cutoff and on the finer mesh, in our DFT code, 3 runs (107 atoms): 645 to 891 s each on 16 vCPUs (AMD EPYC).", "r²SCAN single point, at the higher cutoff and on the finer mesh, in our DFT code, 3 runs (107 atoms): 515 to 1,329 s each on 32 vCPUs (AMD EPYC).", "r²SCAN relaxation and single point of a cell without the pair, in our DFT code, 3 runs (107 to 108 atoms): 458 to 966 s each on 16 vCPUs (AMD EPYC).", "r²SCAN relaxation and single point of a cell without the pair, in our DFT code (108 atoms): 617 s on 32 vCPUs (AMD EPYC)."]}